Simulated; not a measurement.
{"formula": "Ba2P7I", "space_group": "P2_1/m", "property": "dielectric response", "method": {"name": "r²SCAN perturbation theory for the field, and r²SCAN+rVV10 finite displacements for the vibrations, at 0 K", "program": "dft", "known_error": "In our tests against measurements, in r²SCAN, electronic permittivities of main-group and closed-shell compounds were typically 4% too high (65 crystals), and static ones under 20 were 4% off (85, mostly measured at room temperature)."}, "notes": ["The indices and the reflectance, at normal incidence, hold well below the gap and above the vibrations, and the polarisability is by Clausius and Mossotti's relation. A single permittivity is a mean over directions, and the single index and the reflectance follow from the mean electronic permittivity. The principal indices are listed lowest first, and the birefringence is their spread.", "Tensors have x along a and y in the plane of a and b, and a Born tensor is that of the atom at its site's listed position, with a row for each direction of the field. An element's sites are numbered in the structure's order.", "The listed frequencies are harmonic, at Γ and transverse, with each degenerate set given once. Stability away from Γ wasn't calculated.", "The values leave out spin–orbit coupling.", "The remaining notes are on the crystal's structure and ground state.", "The gap in r²SCAN+rVV10 is typically 20 to 30% too narrow, by our tests."], "values": {"static_permittivity": 11.1, "electronic_permittivity": 6.41, "ionic_permittivity": 4.72, "refractive_index": 2.53, "principal_refractive_indices": [2.508, 2.532, 2.558], "birefringence": 0.05, "reflectance_below_the_gap": 0.188, "electronic_polarisability_Å3_per_formula_unit": 40.8, "static_permittivity_tensor": [[10.5, 0, -0.1], [0, 12.0, 0], [-0.1, 0, 10.8]], "electronic_permittivity_tensor": [[6.49, 0, -0.11], [0, 6.41, 0], [-0.11, 0, 6.35]], "born_charges_e": [{"site": "Ba1", "mean": 2.95, "tensor": [[2.99, 0, -0.17], [0, 3.19, 0], [0.08, 0, 2.67]]}, {"site": "Ba2", "mean": 2.94, "tensor": [[2.79, 0, -0.44], [0, 2.45, 0], [-0.31, 0, 3.57]]}, {"site": "P1", "mean": -0.22, "tensor": [[0.03, 0, 0.05], [0, 0.04, 0], [-0.2, 0, -0.73]]}, {"site": "P2", "mean": -1.17, "tensor": [[-0.99, 0, 0.3], [0, -1.24, 0], [0.22, 0, -1.28]]}, {"site": "P3", "mean": 0.02, "tensor": [[-0.37, 0, -0.53], [0, 0.17, 0], [-0.36, 0, 0.25]]}, {"site": "P4", "mean": -1.1, "tensor": [[-1.07, -0.24, 0.18], [-0.25, -0.97, -0.09], [0.13, -0.04, -1.26]]}, {"site": "P5", "mean": -0.37, "tensor": [[-0.37, -0.54, 0.25], [-0.64, -0.53, -0.06], [0.2, -0.09, -0.21]]}, {"site": "I", "mean": -1.57, "tensor": [[-1.57, 0, -0.07], [0, -1.61, 0], [-0.08, 0, -1.54]]}], "infrared_active_frequencies_cm-1": [51, 60, 68, 83, 86, 90, 93, 98, 99, 108, 122, 130, 210, 226, 237, 275, 285, 299, 325, 350, 410, 437, 438, 441, 455, 471, 471], "permittivity_that_each_adds": [0.09, 0.06, 0.49, 0.77, 0.42, 0.37, 0.38, 0.23, 0.65, 0.64, 0.08, 0.35, 0.02, 0.03, 0.07, 0.0, 0.0, 0.0, 0.0, 0.01, 0.0, 0.0, 0.0, 0.01, 0.01, 0.01, 0.01], "other_optical_frequencies_cm-1": [45, 56, 62, 65, 67, 69, 79, 79, 87, 94, 98, 103, 105, 122, 126, 211, 228, 239, 278, 289, 300, 325, 346, 409, 437, 438, 441, 456, 471, 474], "highest_polar_longitudinal_frequency_cm-1": 472}, "structure": {"cell": {"a": 6.385, "b": 6.923, "c": 12.073, "beta": 95.99}, "sites": [["Ba", "2e", 0.0744, 0.25, 0.361], ["Ba", "2e", 0.302, 0.25, 0.9507], ["P", "2e", 0.4984, 0.25, 0.5519], ["P", "2e", 0.8344, 0.25, 0.5937], ["P", "2e", 0.8361, 0.25, 0.775], ["P", "4f", 0.3682, 0.5054, 0.1995], ["P", "4f", 0.3648, 0.0809, 0.6855], ["I", "2e", 0.8438, 0.25, 0.0864]], "relaxed_in": "r²SCAN+rVV10", "starting_structure": "a calculated one from the Materials Project"}, "ground_state": {"method": "r²SCAN+rVV10", "program": "dft", "energy_above_hull_meV_per_atom": 0, "magnetic_order": "none"}, "notes_on_the_results": {"notes": ["Of the 4.72 that the ions add to the mean permittivity, 0.77 comes from the vibration at 83 cm⁻¹ (kinetic energy 45% Ba, 42% I and 13% P), 0.65 from that at 99 cm⁻¹ (60% P, 29% Ba and 11% I) and 0.64 from that at 108 cm⁻¹ (62% Ba, 23% P and 16% I). The lowest vibration that adds 0.1 or more is at 68 cm⁻¹ (81% P and 18% Ba), and adds 0.49. The polar vibrations' mean frequency, weighted by what each adds and taken over inverse squares, is 91 cm⁻¹.", "The lowest optical vibration's kinetic energy is 58% Ba, 30% P and 12% I, and the highest one's 100% P.", "The structure's symmetry forbids piezoelectricity."]}, "run_times": {"this_property": ["r²SCAN+rVV10 finite-difference Γ-point phonons with their ground state (20 atoms, 36 k-points): 2.2 min on 16 vCPUs (AMD EPYC).", "r²SCAN DFPT permittivity and Born charges with their ground state (20 atoms, 36 k-points, further k-points of its own for the field's response): 64 s on 16 vCPUs (AMD EPYC).", "Together these used 52 vCPU-minutes."]}}